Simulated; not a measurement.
{"formula": "Sc6Ni5Ag", "space_group": "Cmmm", "property": "relaxed structure and formation energy", "method": {"name": "r²SCAN", "program": "dft", "known_error": "On alloys and other crystals with few anions or none in our tests, it missed measured formation enthalpies by 0.05 eV per atom and volumes by 1.5% on average. Its competing phases and elements may have used any of our builds. Put on one zero, their energies agreed within 0.13 meV per atom in nine of ten, but about one magnetic run in fifty ended in another state."}, "notes": ["A learned potential took the relaxation's first steps, and DFT finished it. No distortion of lower symmetry was looked for, except any that an order of spins or orbitals brings, so the crystal may be unstable against one.", "The hull is built from a list of measured and predicted phases of these elements, in the same method. Most of those were relaxed by a learned potential and then loosely by DFT, which in a few left the potential's cell as it was.", "In our tests the cohesive energies of 22 transition metals missed by 0.4 eV per atom on average, and a compound carries its elements' errors in proportion.", "The states at the Fermi level are averaged over about 0.1 eV.", "A label such as Sc1 counts that element's sites, in the structure's order.", "The formation energy is relative to hcp Sc (ferromagnetic in r²SCAN, unlike the real metal; the moments lower that metal by about 40 meV per Sc atom), ferromagnetic fcc Ni and fcc Ag.", "Our list of phases has no other structure of this formula, so none was compared."], "structure": {"cell": {"a": 4.517, "b": 13.529, "c": 6.404}, "sites": [["Sc", "4k", 0, 0, 0.2379], ["Sc", "8n", 0, 0.3281, 0.2444], ["Ni", "2b", 0.5, 0, 0], ["Ni", "4i", 0, 0.1639, 0], ["Ni", "4j", 0, 0.1679, 0.5], ["Ag", "2c", 0.5, 0, 0.5]], "relaxed_in": "r²SCAN", "before_relaxation": {"source": "a calculated one from the Alexandria database", "space_group": "Cmmm", "cell": {"a": 4.548, "b": 13.595, "c": 6.473}, "sites": [["Sc", "4k", 0, 0, 0.2375], ["Sc", "8n", 0, 0.3282, 0.2442], ["Ni", "2b", 0.5, 0, 0], ["Ni", "4i", 0, 0.164, 0], ["Ni", "4j", 0, 0.1676, 0.5], ["Ag", "2c", 0.5, 0, 0.5]]}}, "values": {"formation_energy_eV_per_atom": -0.409, "energy_above_hull_meV_per_atom": 25, "cohesive_energy_eV_per_atom": 4.6, "band_gap_eV": 0.0, "states_at_fermi_level_per_eV_per_atom": 0.68, "unenhanced_sommerfeld_coefficient_mJ_per_K2_per_mol_of_atoms": 1.59, "density_g_per_cm3": 5.69, "volume_Å3_per_atom": 16.31, "magnetic_order": "none", "dimensions_of_bonding": 3, "is_polar": false, "nearest_neighbours_Å": {"Sc–Ni": 2.69, "Sc–Ag": 2.81}, "neighbours": {"Sc1": "6 Ni (2 at 2.69, 2 at 2.72 and 2 at 2.82 Å), 2 Ag at 2.81 Å and 6 Sc (1 at 3.05, 4 at 3.24 and 1 at 3.36 Å)", "Sc2": "7 Ni at 2.72 to 2.80 Å, 1 Ag at 2.84 Å and 6 Sc at 3.09 to 3.27 Å", "Ni1": "8 Sc (4 at 2.72 and 4 at 2.80 Å), 4 Ni at 3.17 Å and 2 Ag at 3.20 Å", "Ni2": "8 Sc (2 at 2.69, 2 at 2.72 and 4 at 2.75 Å) and 6 Ni (2 at 3.17, 2 at 3.20 and 2 at 3.24 Å)", "Ni3": "8 Sc (2 at 2.72, 4 at 2.79 and 2 at 2.82 Å), 4 Ni (2 at 3.17 and 2 at 3.20 Å) and 2 Ag at 3.20 Å", "Ag": "8 Sc (4 at 2.81 and 4 at 2.84 Å) and 6 Ni at 3.20 Å"}, "lowest_mixture_of_other_formulas": [{"formula": "ScNi", "space_group": "Pm-3m", "share_of_atoms": 0.5, "formation_energy_eV_per_atom": -0.466, "structure_is_from": "the Materials Project"}, {"formula": "Sc3Ni2Ag", "space_group": "P4/mmm", "share_of_atoms": 0.5, "formation_energy_eV_per_atom": -0.401, "structure_is_by_analogy": true}], "energy_above_that_mixture_meV_per_atom": 25}, "notes_on_the_results": {"notes": ["No lower state came from starting with parallel or opposed spins."]}, "run_times": {"relaxation_and_ground_state": ["The learned potential PET-OMat, first guess at the structure, which DFT may not use (12 atoms): 6 s on 4 vCPUs (AMD EPYC).", "r²SCAN single point, 11 runs (12 atoms): from 29 s to 85 s (both of those: 160 k-points, spin-polarised, light settings) on 4 vCPUs (Intel Xeon), summing to 10 min.", "r²SCAN relaxation, 2 runs (12 atoms, 4 steps): 17 s (432 k-points) and 21 s (192 k-points) on 16 vCPUs (Intel Xeon).", "r²SCAN single point with band energies (12 atoms, 216 k-points, bands at 214 k-points): 29 s on 16 vCPUs (Intel Xeon).", "Together these used 59 vCPU-minutes."]}}